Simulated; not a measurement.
{"reaction": "Sc(NHMe)3 → Sc(NHMe)2 + NHMe", "what": "Loss of NHMe from tris(methylamido)scandium as a radical, in the gas", "ligands": {"NHMe": "methylamido"}, "about": "Each species is calculated as one uncharged molecule in vacuum, in its lowest form found, whatever its form in a real solid, liquid or vapour. Molecules are chosen to fill series, and some have never been made.", "series": ["Loss of NHMe from M(NHMe)3 as a radical, in the gas", "Loss of X from ScX3 as a radical, in the gas", "Loss of NHMe from Sc(NHMe)Z2 as a radical, in the gas"], "method": {"program": "The DFT code, in Gaussian basis sets, with all electrons and scalar relativity (X2C).", "structures": "Shapes, conformers and spins were searched with the learned potential OrbMol-v2. The lowest few of each spin were then relaxed in PBE0-D3(BJ), which also gave the harmonic vibrations. That used x2c-TZVPPall on C and H, and the energies' basis on other atoms.", "energies": "Single points on those structures, each with a search for lower electronic states, in x2c-TZVPPall (quadruple zeta from K on) with added diffuse functions, and with no counterpoise correction. Open shells are unrestricted, and so is a singlet where that lowers it. Each species has the spin that is lowest in ωB97M-V, which is the main method. ωB97M(2) is a double hybrid. Its second-order term can fail badly for a partly filled d shell, above all in the first row.", "CCSD(T)": "On restricted Hartree–Fock orbitals, in x2c-TZVPPall, plus MP2's change on going to x2c-QZVPPall with added diffuse functions. Hf to Hg instead have cc-pwCVTZ-PP and cc-pwCVQZ-PP, with core potentials. The valence is correlated, with any shells just under it, and the rest is frozen. It isn't extrapolated to a complete basis.", "thermal_terms": "An ideal gas at 1 bar, of rigid rotors with PBE0-D3(BJ)'s unscaled harmonic vibrations. The entropy of modes under about 100 cm⁻¹ is damped by Grimme's formula. Only one conformer counts, so entropies and free energies of floppy molecules are rough. All the methods share these terms, and the spin–orbit shift.", "charges_and_bond_orders": "Intrinsic charges and spin populations come from the DFT code's own form of intrinsic atomic orbitals, and bond orders are Wiberg–Mayer indices in similar orbitals.", "spin_orbit_coupling": "Only degenerate radicals' first-order lowering is counted, from their PBE0 orbitals, or for a free atom from the DFT code's built-in PBE atom."}, "check_against_measurements": "This reaction counts as unchecked, as the check had too few cases like it. On 30 measured transition metals' bond enthalpies (nearly all to F, Cl or methyl, and none of them to Zr or Hf), ωB97M-V is off by a mean of 18 kJ/mol (4.8%), and passes the marks that were set beforehand.", "check_of_the_search": "Of 139 random reactions that were searched again, with 2.5 times the effort and other random starts, 0 of 263 species and 2 of 32 saddles came out over 4 kJ/mol lower. The largest fall in a barrier was 41 kJ/mol (13%). The reaction enthalpies moved by a mean of 0.1 kJ/mol (0.04%). That leaves out 1 whose repeat hadn't ended.", "products_less_reactants": {"enthalpy_at_298_K_kJ_per_mol": {"ωB97M-V": 389.9, "PBE0-D3(BJ)": 373.0, "r²SCAN-D4": 368.9, "ωB97M(2)": 384.8, "CCSD(T)": 396.7}, "agreement": "The 5 values agree on its sign. They span 28 kJ/mol, or 7% of ωB97M-V's.", "its_parts_kJ_per_mol": {"ωB97M-V electronic energy": 400.7, "spin–orbit shift": 0.0, "PBE0-D3(BJ) zero-point energy": -12.1, "heating to 298 K": 1.3}, "PBE0-D3(BJ)_entropy_at_298_K_J_per_mol_K": 168, "ωB97M-V_Gibbs_energy_at_1_bar_kJ_per_mol": {"298 K": 340, "500 K": 304, "700 K": 269}, "D3(BJ)_dispersion's_part_of_PBE0's_value_kJ_per_mol": 8.0}, "the_broken_bond_in_PBE0-D3(BJ)": {"ligand": "NHMe", "distances_Å": {"Sc–N": 1.997}, "bond_order": 0.92, "relaxed_force_constant_N_per_m": 257, "ligand's_intrinsic_charge_e": -0.45, "ligand's_Bader_charge_e": -0.66, "electronic_energy_to_part_the_unrelaxed_fragments_kJ_per_mol": 392, "their_relaxation_afterwards_kJ_per_mol": {"the rest": -7, "the ligand": -2}}, "ceilings_on_the_rate": {"method": "A rough ceiling, as no path was searched: the equilibrium constant, times the rate at which the two products would rejoin if every collision of hard spheres 5 Å across did so, and at most kT/h. A barrier to rejoining, a change of spin or the need to line up makes the real rate lower, perhaps by powers of ten. It's the forward rate alone, in the high-pressure limit, so a small molecule at a reactor's pressure can be far slower, and a surface far faster. The rates aren't checked against measurements, and an error of 10 kJ/mol changes one 8-fold at 300 °C. The methods share their entropies, whose error can be tenfold too, and isn't in the spread.", "200 °C": {"log10_of_the_rate_per_s": {"ωB97M-V": -24.2, "PBE0-D3(BJ)": -22.3, "r²SCAN-D4": -21.9, "ωB97M(2)": -23.6, "CCSD(T)": -24.9}, "spread_across_methods_in_powers_of_ten": 3.1, "in_ωB97M-V": {"set_by": "the products' parting", "ΔH_kJ_per_mol": 388, "log10_of_the_prefactor_of_exp(−ΔH/RT)_per_s": 18.7}}, "300 °C": {"log10_of_the_rate_per_s": {"ωB97M-V": -16.7, "PBE0-D3(BJ)": -15.1, "r²SCAN-D4": -14.8, "ωB97M(2)": -16.2, "CCSD(T)": -17.3}, "spread_across_methods_in_powers_of_ten": 2.5, "in_ωB97M-V": {"set_by": "the products' parting", "ΔH_kJ_per_mol": 387, "log10_of_the_prefactor_of_exp(−ΔH/RT)_per_s": 18.6}}, "400 °C": {"log10_of_the_rate_per_s": {"ωB97M-V": -11.4, "PBE0-D3(BJ)": -10.1, "r²SCAN-D4": -9.8, "ωB97M(2)": -11.0, "CCSD(T)": -11.9}, "spread_across_methods_in_powers_of_ten": 2.2, "in_ωB97M-V": {"set_by": "the products' parting", "ΔH_kJ_per_mol": 386, "log10_of_the_prefactor_of_exp(−ΔH/RT)_per_s": 18.5}}}, "species": [{"species": "Sc(NHMe)3", "name": "tris(methylamido)scandium", "formula": "C3H12N3Sc", "spin": "singlet", "starts_relaxed": {"by the learned potential": 32, "by DFT, until clearly higher": 2}, "in_PBE0-D3(BJ)": {"bonds_to_the_centre": [{"ligand": "NHMe", "count": 3, "distances_Å": {"Sc–N": 1.996}, "bond_order": 0.92, "relaxed_force_constant_N_per_m": 258, "ligand's_intrinsic_charge_e": -0.45}], "angles_degrees": {"N–Sc–N": [119, 122]}, "centre's_charge_e": {"intrinsic": 1.35, "Bader": 1.98}, "dipole_moment_D": 0.43, "highest_filled_level_eV": -6.01, "orbital_gap_eV": 5.02, "zero_point_energy_kJ_per_mol": 417.8, "entropy_at_298_K_J_per_mol_K": 455, "strongest_harmonic_infrared_bands_[cm⁻¹,km/mol]": [[519, 255], [573, 175], [604, 209], [1120, 236], [2984, 377]], "atoms_Å": "Sc 0.000 0.000 0.000; C -2.599 -0.616 1.673; N -1.204 -0.834 1.357; H -3.218 -1.510 1.524; H -3.015 0.162 1.026; H -2.756 -0.278 2.706; H -0.823 -1.549 1.966; C -1.927 2.016 -1.467; N -0.631 1.404 -1.273; H -2.334 1.853 -2.473; H -1.921 3.099 -1.289; H -2.653 1.591 -0.766; H 0.034 1.796 -1.930; C 2.949 -0.134 -0.974; N 1.904 -0.589 -0.082; H 3.355 -0.935 -1.605; H 2.556 0.628 -1.656; H 3.794 0.327 -0.447; H 2.269 -1.293 0.548"}}, {"species": "Sc(NHMe)2", "name": "bis(methylamido)scandium", "formula": "C2H8N2Sc", "spin": "doublet", "⟨S²⟩_in_ωB97M-V": 0.751, "starts_relaxed": {"by the learned potential": 32, "by DFT, until clearly higher": 3}, "in_PBE0-D3(BJ)": {"bonds_to_the_centre": [{"ligand": "NHMe", "count": 2, "distances_Å": {"Sc–N": 1.958}, "bond_order": 1.02, "relaxed_force_constant_N_per_m": 276, "ligand's_intrinsic_charge_e": -0.4}], "angles_degrees": {"N–Sc–N": [122]}, "centre's_charge_e": {"intrinsic": 0.81, "Bader": 1.3}, "centre's_intrinsic_spin_population": 1.0, "dipole_moment_D": 0.35, "highest_filled_level_eV": -4.06, "orbital_gap_eV": 2.58, "zero_point_energy_kJ_per_mol": 277.1, "entropy_at_298_K_J_per_mol_K": 378, "strongest_harmonic_infrared_bands_[cm⁻¹,km/mol]": [[562, 81], [1130, 73], [1142, 147], [2996, 236], [3041, 66]], "atoms_Å": "Sc 0.000 0.000 0.000; C -0.605 -2.756 -1.394; N -0.858 -1.706 -0.432; H 0.275 -2.508 -1.993; H -1.436 -2.897 -2.095; H -0.403 -3.724 -0.920; H -1.676 -1.934 0.128; C 2.392 0.094 -2.044; N 1.585 0.623 -0.966; H 2.394 0.743 -2.928; H 3.435 -0.070 -1.750; H 1.997 -0.874 -2.364; H 1.949 1.523 -0.665"}}, {"species": "NHMe", "name": "methylaminyl radical", "formula": "CH4N", "smiles": "C[NH]", "spin": "doublet", "⟨S²⟩_in_ωB97M-V": 0.754}], "run_times": ["search over shapes, conformers and spins, with the learned potential OrbMol-v2, 3 runs (6 to 19 atoms): 15 to 130 s each on 4 vCPUs (AMD EPYC).", "PBE0-D3(BJ) relaxations and vibrations, in the DFT code (19 atoms): 221 s on 8 vCPUs (AMD EPYC).", "single points in four functionals, with PBE0's charges and bond orders, in the DFT code (19 atoms): 110 s on 8 vCPUs (AMD EPYC).", "PBE0-D3(BJ) relaxations and vibrations, in the DFT code, 2 runs (6 to 13 atoms): 23 to 580 s each on 4 vCPUs (AMD EPYC).", "single points in four functionals, with PBE0's charges and bond orders, in the DFT code, 2 runs (6 to 13 atoms): 20 to 350 s each on 4 vCPUs (AMD EPYC).", "CCSD(T) in a triple-zeta basis, and MP2 in a quadruple-zeta one, in the DFT code, 2 runs (13 to 19 atoms): 283 to 342 s each on 16 vCPUs (AMD EPYC).", "CCSD(T) in a triple-zeta basis, and MP2 in a quadruple-zeta one, in the DFT code (6 atoms): 11 s on 4 vCPUs (AMD EPYC).", "PBE0-D3(BJ) single points of the two unrelaxed fragments, in the DFT code (13 atoms): 15 s on 4 vCPUs (AMD EPYC)."]}